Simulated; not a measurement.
{"step": "CHOH* → COH* + H*", "face": "CoAl(110)", "about": "Part of a network of reactions for the thermal atomic layer deposition of CoAl on itself. The slab was cut from the crystal at rev-vdW-DF2's lattice (a = 2.839 Å), and is 6.2 Å thick, with its lowest 50% of atoms held and Al and Co outermost. It's the face that NiAl and RhAl have lowest in rev-vdW-DF2, and its surface energy is 5% above that of CoAl's own lowest, (210), at the middle of the film's range of chemical potentials. In rev-vdW-DF2's tests of this slab with Cl, CO and an adatom, a finer k-mesh than the energies' moved an energy of adsorption by up to 0.02 eV (0.8%), a wider cell (where the site was the same) by 0.006 eV (0.3%), and more held layers by 0.04 eV (1.9%), where the percentages are of those energies' mean size. The clean slab has no moment in rev-vdW-DF2, but r²SCAN+rVV10 has a magnetic state that is 41 meV an atom lower, which isn't used.", "method": "Plane-wave PAW DFT in our DFT code. rev-vdW-DF2 made the structures and vibrations, from starts that learned potentials proposed, and r²SCAN+rVV10, optB88-vdW and RPBE are single points on those structures. optB88-vdW is close kin to rev-vdW-DF2, so their agreement shows little, and RPBE has no dispersion, so it binds large fragments too weakly. A star marks what is adsorbed. Each fragment is alone in its cell on a clean face, where a film that grows is crowded and rough. Energies are electronic, with no zero-point energy unless they say so. The slab is Al32Co32, with its lowest 32 atoms held, in a cell of 0.91 nm² by 22.5 Å, with a dipole correction. Its k-mesh is 2×2 shifted for structures and 3×3 shifted for energies, which are extrapolated from a Gaussian smearing of 0.2 eV. Each energy had a search for lower electronic states. rev-vdW-DF2's also tested for a magnet, and the other methods have spin only where it found one. Wavenumbers are with the slab held still, so by the reduced mass the stretch of a bond to one of its atoms is too low, by up to about half where that atom is much the lighter. Reactants and products are each at their lowest found, and apart, from runs that aren't among those timed here. Atoms count as bonded within 1.22 times the sum of their covalent radii plus 0.1 Å, and hollows of different stacking aren't told apart.", "search": "The learned potential PET-MAD began 18 scans and 40 guesses with the bonds half made, and refined the lowest, which it also tried at 24 other places. Another learned potential climbed from 32 copies of the lowest tops. DFT tried 2 of the lowest paths, and a lower one may exist. Moves between sites and conformers are taken to be faster than the step. One calculator jumped between all these structures, which is the likely cause of any warning on its trajectory's energy.", "known_errors": ["Against 15 barriers of small molecules on Ru, Rh, Ir and NiAl, derived from measurements (three are those of functionals that match molecular beams, one of them RPBE), the mean absolute error was 0.41 eV (46% of the mean size) in rev-vdW-DF2, 0.50 (55%) in r²SCAN+rVV10, 0.35 (39%) in optB88-vdW and 0.16 (18%) in RPBE. On average rev-vdW-DF2 put the 7 from the gas 0.56 eV (77%) too low, the 5 splittings on the surface 0.29 eV (31%) too low and the 3 recombinations 0.28 eV (22%) too high. In rev-vdW-DF2, 29 differences between them of over 0.2 eV (0.87 on average) were 58% off, and 86% had the right sign. So rev-vdW-DF2 missed our pass mark (0.2 eV and 25%, with differences under 50% off and 85% right in sign). RPBE met it. Trends between faces are barely tested. No measured case had a halogen, a precursor or a large ligand, or was on Mo or a silicide.", "A random 162 steps were searched again on PET-MAD alone, about three times as hard and from another seed. In rev-vdW-DF2 its top was over 0.1 eV lower (about 14% of a typical barrier) in 24, and that much higher in 11. Only 10 of the lower ones were converged saddles that lead to the products, and those were at most 0.5 eV lower.", "As a test of the program alone, VASP made r²SCAN+rVV10 single points on the same structures for 1099 steps of smaller fragments without spin. Its barriers differed from our DFT code's by a mean 0.004 eV (0.6% of their mean size), and by at most 0.03."], "outcome": "On the lowest proposed path DFT found no saddle, and its start relaxed straight to the products. The top is no stationary point: DFT relaxed it with its reacting coordinates held where PET-MAD's path was highest, and with springs on any other bond within the adsorbate that was about to part.", "top_above_the_reactants_eV": {"rev-vdW-DF2": -0.08, "r²SCAN+rVV10": -0.25, "optB88-vdW": 0.03, "RPBE": -0.14, "range": "0.28 eV, 224% of their mean size (0.28 eV without RPBE)"}, "reaction_energy_eV": {"rev-vdW-DF2": -0.98, "r²SCAN+rVV10": -1.16, "optB88-vdW": -0.88, "RPBE": -1.02, "range": "0.28 eV, 28% of their mean size (0.28 eV without RPBE)", "signs": "agree"}, "rates": {"about": "By transition-state theory, at kT/h over the highest in free energy of the top and the two sides, with no tunnelling, diffusion or count of equivalent paths. Where two fragments meet, a constant is per site, and is to be multiplied by both coverages. The adsorbate's atoms vibrate harmonically on a rigid slab, with imaginary modes and those under 50 cm⁻¹ raised to that, which understates the entropy of what is loosely bound.", "°C": [200, 300, 400], "forward": {"rev-vdW-DF2_zero_point_change_to_the_top_eV": -0.06, "rev-vdW-DF2_prefactor_over_the_top_at_300_°C_per_s": "7.8e+12", "log10_rate_constant_per_s": {"rev-vdW-DF2": [13.0, 13.1, 13.1], "r²SCAN+rVV10": [13.0, 13.1, 13.1], "optB88-vdW": [13.0, 13.1, 13.1], "RPBE": [13.0, 13.1, 13.1], "range": [0.0, 0.0, 0.0], "range_without_RPBE": [0.0, 0.0, 0.0]}}, "backward": {"rev-vdW-DF2_zero_point_change_to_the_top_eV": 0.05, "rev-vdW-DF2_prefactor_over_the_top_at_300_°C_per_s": "3.7e+12", "log10_rate_constant_per_s": {"rev-vdW-DF2": [1.1, 3.2, 4.7], "r²SCAN+rVV10": [-0.8, 1.6, 3.3], "optB88-vdW": [2.2, 4.1, 5.4], "RPBE": [0.7, 2.9, 4.4], "range": [3.0, 2.5, 2.1], "range_without_RPBE": [3.0, 2.5, 2.1]}}}, "in_rev-vdW-DF2": {"apart": {"CHOH*": "C to 1 Al and 2 Co; O to 1 Al", "COH*": "C to 2 Al and 2 Co", "H*": "H to 2 Co"}, "along_the_path": {"top": {"eV_against_the_top_on_the_structures_mesh": 0.0, "parting_C1–H2_Å": 1.32, "bonded": "C to 2 Al and 2 Co; H to 1 Co"}, "after": {"eV_against_the_top_on_the_structures_mesh": -0.84, "parting_C1–H2_Å": 2.81, "bonded": "C to 2 Al and 2 Co; H to 2 Co"}}, "at_the_top": {"bonds_to_the_slab_Å": {"C1–Co(s)": [1.84, 1.89], "C1–Al(s)": [2.48, 2.55], "H2–Co(s)": [1.53]}, "own_bonds_Å": {"C1–H2": 1.32, "C1–O3": 1.36, "O3–H4": 0.98}, "bader_charge_e": -0.56, "bader_charges_e": {"C1": -0.07, "H2": -0.01, "O3": -1.06, "H4": 0.57}, "work_function_eV": {"clean": 5.0, "with_it": 4.67}, "d_band_centre_of_the_bonded_atoms_when_clean_eV": -0.72, "largest_move_of_a_slab_atom_Å": 0.19, "wavenumbers_cm-1": "38 108 290 318 398 504 553 1046 1135 1235 2023 3558", "structure_Å": "C1 0.00 0.00 1.25; H2 -0.66 -1.13 1.45; O3 0.08 0.24 2.59; H4 0.60 1.06 2.70; Al(s) -1.72 1.20 -0.05; Al(s) 1.78 -1.27 -0.05; Co(s) -0.75 -1.12 -0.07; Co(s) 0.74 0.97 -0.11"}}, "notes": ["Another path has a saddle in rev-vdW-DF2, at +0.36 eV from this top.", "In rev-vdW-DF2, r²SCAN+rVV10, RPBE the top lies below the reactants or the products, so the barrier is only the rise to the higher of those."], "run_times": ["a search for a fragment's poses with the learned potential PET-MAD (68 atoms): 167 s on 16 vCPUs (AMD EPYC).", "a search for a step's saddles with the learned potential PET-MAD (68 atoms): 1,176 s on 16 vCPUs (AMD EPYC).", "rev-vdW-DF2 search for a saddle and its ends in our DFT code, with the learned potential PET-MAD choosing the steps (68 atoms): 540 s on 16 vCPUs (AMD EPYC).", "rev-vdW-DF2 relaxation of a slab in our DFT code (64 atoms): 17 s on 16 vCPUs (AMD EPYC).", "rev-vdW-DF2 single point on a slab in our DFT code, with a search for lower electronic states, 3 runs (64 to 68 atoms): 11 to 529 s each on 16 vCPUs (AMD EPYC).", "r²SCAN+rVV10 single point on a slab in our DFT code, with a search for lower electronic states, 2 runs (64 to 68 atoms): 62 to 109 s each on 16 vCPUs (AMD EPYC).", "optB88-vdW single point on a slab in our DFT code, with a search for lower electronic states, 2 runs (64 to 68 atoms): 23 to 81 s each on 16 vCPUs (AMD EPYC).", "RPBE single point on a slab in our DFT code, with a search for lower electronic states, 2 runs (64 to 68 atoms): 15 to 31 s each on 16 vCPUs (AMD EPYC).", "searches for saddles and their ends with a learned potential, and not DFT (68 atoms): 27 s on one shared H100.", "rev-vdW-DF2 force constants of an adsorbate by finite differences in our DFT code (68 atoms): 310 s on 16 vCPUs (AMD EPYC)."]}